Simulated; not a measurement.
{"formula": "U3Fe2Ge7", "space_group": "Cmmm", "property": "magnetic ground state among collinear orders", "method": {"name": "r²SCAN", "program": "dft", "known_error": "On compounds of Ce, Yb and the actinides in our tests, it told rightly whether a magnet has a net moment or is an antiferromagnet in 29 of 41, and gave moments to 30 of 43 that have no magnetic order."}, "notes": ["The moments are spins alone, and a site's is that within a sphere whose radius is about 0.4 of its atom's shortest bond.", "A label such as U1 counts that element's sites, in the structure's order.", "The values with spin–orbit coupling rest on a further run, with no atom moved and the spins started along c. All the others leave it out. A small change in an actinide's spin doesn't show that the coupling matters little.", "The polarisation is averaged over about 0.1 eV.", "Moments that are too large can reverse the polarisation's sign, as they do in iron.", "r²SCAN puts the magnetic metals Cr, Fe and Co too low in energy beside many of their compounds, so one that has been made can seem unstable, most of all where that element is among its competing phases.", "A partly filled 5f shell has several states in r²SCAN, and a calculation can end in one that is up to 0.1 eV per atom above the lowest, with another gap and another ranking of the magnetic orders. In our tests, r²SCAN's volumes for metals with moments on uranium ran from 4% too small to 7% too large.", "The moments on uranium are the spins alone, without the orbital moment, which opposes the spin and is usually as large or larger. The real moments on uranium, and their order, may be quite different, and in many such metals they vanish.", "In our tests r²SCAN made most magnetic metals' net moments too large, a few by over half. A weak moment can be several times too large, and even a large one may not be real.", "DFT can miss strong correlation in the 5f bands of uranium, so the real states at the Fermi level may be quite different."], "caution": "Some of these results are doubtful; see the notes after them.", "structure": {"cell": {"a": 4.166, "b": 25.148, "c": 4.246}, "sites": [["U", "2a", 0, 0, 0], ["U", "4j", 0, 0.3162, 0.5], ["Fe", "4i", 0, 0.1256, 0], ["Ge", "2c", 0.5, 0, 0.5], ["Ge", "4i", 0, 0.2193, 0], ["Ge", "4i", 0, 0.414, 0], ["Ge", "4j", 0, 0.0868, 0.5]], "relaxed_in": "r²SCAN", "starting_structure": "a measured one from the Crystallography Open Database"}, "values": {"magnetic_order": "ferrimagnetic", "kind_of_order_is_decided_in_this_method": true, "net_moment_μB_per_formula_unit": 4.6, "magnetisation_T": 0.24, "site_moments_μB": {"U1": 1.8, "U2": 2.5, "Fe": -1.62}, "spin_polarisation_at_fermi_level_percent": 55, "with_spin_orbit": {"sizes_of_spin_moments_μB": {"U": {"from": 1.5, "to": 2.32}, "Fe": 1.58}, "net_spin_moment_μB_per_formula_unit": 4.03}, "without_it_on_the_same_k_points": {"sizes_of_spin_moments_μB": {"U": {"from": 1.8, "to": 2.5}, "Fe": 1.63}, "net_spin_moment_μB_per_formula_unit": 4.56}, "list_of_orders": [{"order": "the ground state's order (spins opposed in all of the Fe–U1 pairs at 3.16 Å, all of the Fe–U2 pairs at 3.31 Å, none of the U2–U2 pairs at 3.93 Å and none of the Fe–Fe pairs at 6.60 Å)", "energy_meV_per_magnetic_atom": 0}, {"order": "spins opposed in none of the Fe–U1 pairs at 3.16 Å, half of the Fe–U2 pairs at 3.31 Å, all of the U2–U2 pairs at 3.93 Å and all of the Fe–Fe pairs at 6.60 Å (1.1 μB on Fe)", "energy_meV_per_magnetic_atom": 10.8}, {"order": "spins opposed in none of the Fe–U1 pairs at 3.16 Å, half of the Fe–U2 pairs at 3.31 Å, half of the U2–U2 pairs at 3.93 Å and half of the Fe–Fe pairs at 6.60 Å", "energy_meV_per_magnetic_atom": 14.3}]}, "measured": ["The measured magnetic order is ferromagnetic, at 2 K, by magnetisation measurements, on a single crystal (Henriques et al., Inorganic Chemistry, 2015).", "The measured net moment is 3.3 μB per formula unit, at 2 K, by magnetisation measurements, on a single crystal (Henriques et al., Inorganic Chemistry, 2015). In U the orbital moment opposes the spin and is often the larger, so the measured moment can't be compared with a calculated spin, and any nearness of the two is chance.", "A real order can be non-collinear, or repeat over a longer distance than any of the few arrangements that are calculated.", "A measured moment includes the orbital part, which a calculation without spin–orbit coupling leaves out.", "Measured: net moment 0.275 μB/atom (at 2 K, by magnetisation measurements, on a single crystal)."], "ground_state": {"method": "r²SCAN", "program": "dft", "energy_above_hull_meV_per_atom": 9}, "notes_on_the_results": {"notes": ["By their coarse meshes of k-points, the list's energies can be several meV off.", "Spins are opposed in all of the Fe–U1 pairs at 3.16 Å and in all of the Fe–U2 pairs at 3.31 Å.", "This is the lowest state found from 34 collinear starts. The list's distances and energies, per U or Fe atom, are from rougher runs with fewer k-points, on the structure relaxed from parallel spins. Some spins of a parallel start turned over by themselves, so there is no relaxed parallel state to compare with. The list leaves out further states, from +14.9 up."]}}